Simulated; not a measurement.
{"formula": "IrGaGe2", "space_group": "Cmcm", "property": "Bader charges", "method": {"name": "r²SCAN, with Bader's analysis of the density", "program": "our DFT code", "known_error": "In our tests on over 100 crystals, our DFT code's and VASP's mean charges of an element differed by 0.01 e in the median, and by about 0.3 e at most, in perchlorates, where our DFT code's match a calculation with all the electrons."}, "notes": ["A Bader charge is not an oxidation state: in a salt it's usually smaller, and in an alloy it also counts how the atoms share the space.", "Our own script averages the atoms' charges, and gives any maximum of the density on a bond between two like atoms of a non-metal or metalloid to those atoms.", "Electrons between the atoms, as in an electride, count as an atom's unless the density has a maximum there.", "The values leave out spin–orbit coupling."], "structure": {"cell": {"a": 3.928, "b": 8.562, "c": 7.856}, "sites": [["Ir", "4c", 0, 0.2081, 0.25], ["Ga", "4c", 0, 0.9144, 0.25], ["Ge", "8f", 0, 0.3606, 0.5448]], "relaxed_in": "r²SCAN", "starting_structure": "a calculated one from the Alexandria database"}, "values": {"mean_charges_e": {"Ir": -1.13, "Ga": 0.62, "Ge": 0.25}, "mean_basin_volumes_Å3": {"Ir": 20.6, "Ga": 14.1, "Ge": 15.7}}, "ground_state": {"method": "r²SCAN", "program": "our DFT code", "energy_above_hull_meV_per_atom": 131, "magnetic_order": "none"}, "run_times": {"this_property": ["Our DFT code, r²SCAN single point with Bader charges (8 atoms, 800 k-points): 43 s on 4 vCPUs (AMD EPYC)."]}}